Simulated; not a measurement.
{"formula": "CoPt3", "space_group": "Pm-3m", "property": "relaxed structure and ground state", "method": {"name": "r²SCAN", "program": "dft", "spin_orbit_shift_from": {"band gap": "r²SCAN+SOC", "formation energy": "r²SCAN+SOC"}, "in_general": "The crystal is relaxed with density functional theory in a plane-wave PAW code, using r²SCAN, a meta-GGA functional, with spin. DFT starts from a learned potential's guess (PET-MAD or PET-OMat) where that lies near the starting structure, and from the starting structure too where the guess goes far. A few collinear magnetic orders are tried wherever a moment survives, and the relaxation keeps the starting symmetry unless such an order lowers it. All this is at 0 K, for perfectly ordered crystals, without zero-point energy, spin–orbit coupling, a Hubbard U or long-range dispersion forces.", "caveats": ["In our tests r²SCAN made most magnetic metals' net moments too large, a few by over half. A weak moment can be several times too large, and even a large one may not be real.", "r²SCAN puts the magnetic metals Cr, Fe and Co too low in energy beside many of their compounds, so one that has been made can seem unstable, most of all where that element is among its competing phases. In our tests, the formation energies of CoSb, Co₂P, Zr₂Co, HfCo₂, FeGe, FeSi and Cr₃Si lay about 0.1 to 0.2 eV per atom above measured ones, but those of Pt's alloys with Cr or Fe (CrPt₃, FePt, FePt₃ and Fe₃Pt) lay about as far below."]}, "notes": ["r²SCAN puts the magnetic metals Cr, Fe and Co too low in energy beside many of their compounds, so one that has been made can seem unstable, most of all where that element is among its competing phases. In our tests, the formation energies of CoSb, Co₂P, Zr₂Co, HfCo₂, FeGe, FeSi and Cr₃Si lay about 0.1 to 0.2 eV per atom above measured ones, but those of Pt's alloys with Cr or Fe (CrPt₃, FePt, FePt₃ and Fe₃Pt) lay about as far below.", "In our tests r²SCAN made most magnetic metals' net moments too large, a few by over half. A weak moment can be several times too large, and even a large one may not be real."], "values": {"volume_Å3_per_atom": 14.5, "density_g_per_cm3": 18.44, "formation_energy_eV_per_atom": -0.134, "cohesive_energy_eV_per_atom": 5.58, "band_gap_eV": 0.0, "formation_energy_with_spin_orbit_eV_per_atom": -0.119, "band_gap_with_spin_orbit_eV": 0.0, "magnetic_order": "ferromagnetic", "net_spin_moment_μB_per_formula_unit": 3.08, "largest_atomic_spin_moment_μB": 2.3}, "structure": {"cell": {"a": 3.871}, "sites": [["Co", "1a", 0, 0, 0], ["Pt", "3c", 0, 0.5, 0.5]], "relaxed_in": "r²SCAN", "starting_structure": "a measured one from the Crystallography Open Database", "before_relaxation": {"space_group": "Pm-3m", "cell": {"a": 3.831}, "sites": [["Co", "1a", 0, 0, 0], ["Pt", "3c", 0, 0.5, 0.5]]}}, "measured": ["Measured at an unlisted temperature: a = 3.831 Å (Geisler and Martin, Journal of Applied Physics 23, 375, 1952; COD 1524398). The relaxed volume is 3.2% larger."], "notes_on_the_results": {"notes": ["Relaxed CoPt₃: space group Pm-3m, 4 atoms in the primitive cell, 14.50 Å³ per atom, 18.44 g/cm³", "Neighbours: Co has 12 Pt at 2.74 Å [cuboctahedron]. Pt has 4 Co at 2.74 Å and 8 Pt at 2.74 Å [cuboctahedron]. The shortest Co–Co distance is 3.87 Å.", "Formation energy: −0.134 eV per atom, from ferromagnetic fcc Co (space group Fm-3m, lower in r²SCAN than its usual form) and fcc Pt (space group Fm-3m).", "Magnetism: ferromagnetic, with a net moment of 3.08 μB per formula unit (μ₀M = 0.619 T). The moments within atomic spheres, whose radii are about 0.4 of each atom's shortest bond and so grow with it, are Co 2.30, Pt 0.31 μB.", "This is the lowest state found from six collinear starts. On the structure relaxed from parallel spins, rougher runs with fewer k-points give the states these energies in meV per Co, by the share of Co–Co pairs that are opposed: parallel, 0; 1/6 at 3.87 Å, +29; 1/3 at 3.87 Å, +36; all at 3.87 Å, +38. With the full k-points, and relaxed only where that promised a gain, the best other state of short period lies 50 meV per Co higher. An order that turns over less often, as with two layers up and two down, or unevenly, as with one spin in four, lies closer to parallel spins, at +29 meV per Co in the rougher runs, but isn't counted as the best other state. The list leaves out further states, from +41 up.", "Band gap (r²SCAN): none, so it is a metal. The density of states at the Fermi level, averaged over about 0.1 eV, is 0.79 per eV per atom. Its spin polarisation is 8%, in favour of the minority spin.", "In r²SCAN it is a metal with spin–orbit coupling and without it. The coupling raises the density of states at the Fermi level by 0.01 per eV per atom, to 0.80.", "Spin moments in μB with the coupling (and without it, on the same k-mesh), started from the ground state's own along c: Co 2.28 (2.29), Pt 0.29 (0.30), net 3.03 (3.06) per formula unit. Orbital moments aren't counted.", "In r²SCAN the coupling raises the formation energy by 0.015 eV per atom, to −0.119."]}, "run_times": {"this_calculation": ["r²SCAN single point, 10 runs: from 3 s (4 atoms, 9×9×9 k-mesh, light settings) to 38 s (8 atoms, 810 k-points, spin-polarised) on 4 vCPUs (Intel Xeon), summing to 1.9 min.", "r²SCAN single point (16 atoms, 256 k-points, spin-polarised, light settings): 11 s on 16 vCPUs (AMD EPYC).", "r²SCAN relaxation (4 atoms, 686 k-points, spin-polarised, 4 steps): 11 s on 4 vCPUs (Intel Xeon).", "r²SCAN relaxation (4 atoms, 3,456 k-points, spin-polarised, 4 steps): 35 s on 16 vCPUs (AMD EPYC).", "r²SCAN single point (8 atoms, 810 k-points, spin-polarised): 58 s on 16 vCPUs (Intel Xeon).", "r²SCAN single point with band energies (4 atoms, 3,456 k-points, bands at 140 k-points, spin-polarised): 20 s on 4 vCPUs (Intel Xeon).", "r²SCAN single point with density of states (4 atoms, 2,916 k-points, spin-polarised): 11 s on 4 vCPUs (Intel Xeon).", "r²SCAN+SOC single point with density of states (4 atoms, 2,916 k-points): 83 s on 16 vCPUs (AMD EPYC).", "Together these used 60 vCPU-minutes."]}}